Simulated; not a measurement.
{"formula": "TaVRh2", "space_group": "P4/mmm", "property": "magnetocrystalline anisotropy and orbital moments", "method": {"name": "r²SCAN with spin–orbit coupling, in the projected form, by second variation, summed by tetrahedra", "program": "dft", "known_error": "On 20 ferromagnetic metals in our tests, given their measured structures and orders, it had the measured easy direction for 16 and the anisotropy constant within a factor of two for 10, but another order can reverse its sign. r²SCAN has no unique form for spins that can tilt. On 60 random magnets with small cells, in the DFT code but with smearing, older PAW data and coarser k-meshes, the spin–orbit part in its multicollinear form, which we trust less, differed from the projected form's by a median of 21%, and had the other sign for 6. In the projected form, second variation came within 10% of self-consistent runs for 56 of the 58 of those that had both."}, "notes": ["With so heavy an element, second variation can be a third off a self-consistent result.", "The anisotropy is for 0 K, and includes the dipolar energy. We haven't tested the orbital moments against measurements.", "The remaining notes are on the crystal's structure and ground state.", "r²SCAN can give a metal moments that are too large, or that the real one lacks, and can choose the wrong order."], "caution": "The crystal's structure or ground state is in some doubt; see the notes after the results.", "values": {"anisotropy_constant_MJ_per_m3": 0.28, "anisotropy_energy_meV_per_magnetic_atom": 0.1, "easy_axis": "c", "hard_axis": "a", "direction_is_clear_of_the_k_point_error": true, "orbital_moments_μB": {"spins along c": {"V": -0.055}, "spins along b": {"V": -0.028}}}, "structure": {"cell": {"a": 3.985, "c": 3.711}, "sites": [["Ta", "1a", 0, 0, 0], ["V", "1c", 0.5, 0.5, 0], ["Rh", "2e", 0, 0.5, 0.5]], "relaxed_in": "r²SCAN", "starting_structure": "a calculated one from the Alexandria database"}, "ground_state": {"method": "r²SCAN", "program": "dft", "energy_above_hull_meV_per_atom": 32, "magnetic_order": "antiferromagnetic"}, "notes_on_the_results": {"notes": ["In the calculated order, spins are opposed in all of the V–V pairs at 3.71 Å and in half at 3.98 Å. The real crystal's pattern can be another.", "Spin–orbit coupling is added to the collinear state by second variation. In r²SCAN the spin moments within atomic spheres are V ±1.58 μB.", "The easiest direction is c. Spins along b cost 0.104 meV per magnetic atom more, and along a, the hardest, 0.131. The barrier between the first two is K = 0.282 MJ/m³, to within about 0.029 from the k-points and how they are summed. The order has less symmetry than the crystal, and this is for the domain whose spins are reversed by the shortest step along b and kept by that along a.", "In meV per magnetic atom, the energy along b less that along c is made of +0.111 from spin–orbit coupling in second variation with smearing, −0.004 from removing the smearing and −0.004 from the dipolar fields between the atoms (without a sample's shape). Half the change in each element's spin–orbit energy is Ta +0.036, V +0.092, Rh −0.012. That splits what two elements cause together equally between them, and would add up to the first part if second order were exact.", "Orbital moments are means over a site's atoms, projected on orthogonalised (Löwdin) atomic orbitals, in second variation, and positive where parallel to the atom's spin.", "The dipolar part is summed over the spin density of the run without spin–orbit coupling. It leaves out each atom's field on itself, taking an atom to be all the points that lie nearest to it. With touching spheres as the atoms, it would be −0.005 meV per magnetic atom, in place of −0.004.", "In its projected form, r²SCAN sees the spin density only along the direction that is being tested, so a tilt of the spins away from that direction has no exchange field.", "The finest k-mesh has 3,528 points. The directions' energies are summed on it by tetrahedra, which have no smearing but converge more slowly with the k-mesh. The density, the spin and orbital moments and the elements' shares have a Gaussian smearing of 0.1 eV. The PAW data and the cutoff, of 495 eV, are the defaults of the DFT code.", "The remaining notes are on the crystal's structure and ground state.", "In its magnetic order, a distortion strains the crystal by up to 0.8%, which is averaged out in the structure that is given."]}, "run_times": {"this_property": ["r²SCAN single point (8 atoms, 441 k-points, spin-polarised): 34 s on 4 vCPUs (Intel Xeon).", "NumPy and SciPy, dipolar sum over the spin density: 4 s on 4 vCPUs (Intel Xeon).", "r²SCAN single point with force-theorem magnetic anisotropy, continued from the converged state (8 atoms, 441 k-points, 3,528-point k-mesh for the non-self-consistent bands, spin-polarised): 5.7 min on 4 vCPUs (Intel Xeon).", "Together these used 25 vCPU-minutes."]}}